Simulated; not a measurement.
{"formula": "V3O5F3", "space_group": "Cc", "property": "effective masses", "method": {"name": "r²SCAN+U without spin–orbit coupling or phonons, as the bare bands' conductivity masses, averaged over each edge's carriers at 300 K", "program": "The DFT code and BoltzTraP2 26.3.1"}, "notes": ["A carrier's mass is the harmonic mean over directions.", "The distance to the next band is the least at one k-point, among the states within 0.1 eV of the edge.", "A density-of-states mass is that of one band with both spins which would hold as many carriers.", "The moments are held in their order, which a real crystal may have lost at 300 K. Another order, even of nearly the same energy, can halve or double a heavy mass.", "Values are capped at 50 mₑ. A heavier mass is only rough, and the interpolation's noise can make it far too light.", "These masses can depend strongly on the U, and with the same U two codes differed by a quarter in one of our tests. Real carriers in such a crystal may hop as small polarons, which are left out.", "Coordinates of k are in the reciprocal axes of the conventional cell.", "The remaining notes are on the crystal's structure and ground state.", "r²SCAN+U can choose the wrong magnetic order, or give one to a crystal that really has none.", "A U can give moments to a compound with one d electron that really has none, as it does the metal SrVO₃, and VO₂, whose ions really pair."], "caution": "Some of these results are doubtful; see the notes after them.", "structure": {"cell": {"a": 8.982, "b": 11.379, "c": 4.89, "beta": 91.41}, "sites": [["V", "4a", 0, 0.0898, 0], ["V", "4a", 0.0137, 0.4036, 0.5782], ["V", "4a", 0.2632, 0.1648, 0.5588], ["O", "4a", 0.1328, 0.0711, 0.6992], ["O", "4a", 0.1382, 0.3035, 0.6678], ["O", "4a", 0.3915, 0.169, 0.8732], ["O", "4a", 0.3852, 0.3061, 0.4159], ["O", "4a", 0.4002, 0.0742, 0.3786], ["F", "4a", 0.1204, 0.4616, 0.2692], ["F", "4a", 0.1479, 0.1737, 0.2083], ["F", "4a", 0.4078, 0.4536, 0.8407]], "relaxed_in": "r²SCAN+U (U = 1 eV on V)", "starting_structure": "a calculated one from the Alexandria database"}, "values": {"electron_mass_mₑ": 3.9, "electron_masses_by_direction_mₑ": {"at 14° from [10−1]": 1.7, "at 19° from [101]": 6.3, "along b": "over 50"}, "electron_density_of_states_mass_mₑ": 3.9, "effective_density_of_conduction_states_at_300_K_per_cm3": 1.9e+20, "conduction_bottom_at": "Γ", "distance_to_the_next_conduction_band_of_its_spin_eV": 0.1, "distance_to_the_conduction_bottom_of_the_other_spin_eV": 0.56, "hole_mass_mₑ": 5.0, "hole_masses_by_direction_mₑ": {"at 10° from the normal to the bc plane": 1.9, "at 10° from c": 12, "along b": "over 50"}, "hole_density_of_states_mass_mₑ": 7.8, "effective_density_of_valence_states_at_300_K_per_cm3": 5.4e+20, "valence_top_at": "zone-boundary point k = (0, 1, 0)", "distance_to_the_next_valence_band_of_its_spin_eV": 0.05, "distance_to_the_valence_top_of_the_other_spin_eV": 1.7}, "ground_state": {"method": "r²SCAN+U", "program": "dft", "energy_above_hull_meV_per_atom": 47, "magnetic_order": "ferromagnetic"}, "notes_on_the_results": {"notes": ["Electrons, whose edge lies at Γ: 1.67 mₑ at 14° from [10−1], 6.32 at 19° from [101] and 70 along b, with a harmonic mean of 3.89. Their density-of-states mass, that of one band with both spins which would hold as many carriers as all their valleys do, is 3.87 mₑ. At the edge's own wavevector, the next band of its spin lies 0.24 eV higher. Among the states within 0.1 eV of the edge, that vertical distance falls to about 0.10 eV. The other spin's edge lies about 0.56 eV higher.", "The valence band comes within 0.02 eV of its top at Γ too.", "Holes, whose edge lies at the zone-boundary point k = (0, 1, 0): 1.95 mₑ at 10° from the normal to the bc plane, 11.8 at 10° from c and 160 along b, with a harmonic mean of 4.97. Their band comes within 0.02 eV of that edge at Γ, where the gap counts as direct. Their density-of-states mass, that of one band with both spins which would hold as many carriers as all their valleys do, is 7.75 mₑ. At the edge's own wavevector, the next band of its spin lies 0.51 eV lower. Among the states within 0.1 eV of the edge, that vertical distance falls to about 0.05 eV. The other spin's edge lies about 1.70 eV lower.", "The gap of these bands, 0.80 eV, is well under HSE06's, 2.21, but HSE06 can overstate the gaps of such compounds, so either may be the nearer."], "on_the_method": {"known_error": "We have no test on magnets or on bands as narrow as its electrons' and holes', whose masses depend strongly on the functional and the U, and whose real carriers often hop as small polarons."}}, "run_times": {"this_property": ["r²SCAN+U single point with band energies, 6 runs (22 atoms, 160 k-points, spin-polarised): from 28 s (bands at 1 k-point) to 97 s (bands at 320 k-points) on 16 vCPUs (AMD EPYC), summing to 7.0 min.", "BoltzTraP2, band interpolation and Boltzmann transport (22 atoms, 8 bands, 594 irreducible k-points): 9 s on 4 vCPUs (AMD EPYC).", "Together these used 1.9 vCPU-hours."]}}